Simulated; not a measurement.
{"formula": "Na2MnN2", "space_group": "Ibam", "property": "relaxed structure and formation energy", "method": {"name": "r²SCAN", "program": "dft", "known_error": "On compounds other than oxides and halides in our tests, it missed measured formation enthalpies by 0.06 eV per atom and volumes by 1.6% on average. Its competing phases and elements may have used any of our builds. Put on one zero, their energies agreed within 0.13 meV per atom in nine of ten, but about one magnetic run in fifty ended in another state."}, "notes": ["A learned potential took the relaxation's first steps, and DFT finished it. No distortion of lower symmetry was looked for, except any that an order of spins or orbitals brings, so the crystal may be unstable against one.", "The hull is built from a list of measured and predicted phases of these elements, in the same method. Most of those were relaxed by a learned potential and then loosely by DFT, which in a few left the potential's cell as it was.", "In our tests the cohesive energies of 22 transition metals missed by 0.4 eV per atom on average, and a compound carries its elements' errors in proportion.", "The formation energy is relative to bcc Na, antiferromagnetic δ-Mn (lower in r²SCAN than its usual form) and N₂ molecules.", "Its gap is called direct or indirect in the zone of the magnetic cell, which is twice as large as the crystal's primitive cell and folds its bands.", "r²SCAN can choose the wrong magnetic order, or give one to a crystal that really has none."], "caution": "Some of these results are doubtful; see the notes after them.", "structure": {"cell": {"a": 5.477, "b": 9.533, "c": 4.973}, "sites": [["Na", "8j", 0.1201, 0.3431, 0], ["Mn", "4a", 0, 0, 0.25], ["N", "8j", 0.1819, 0.096, 0]], "relaxed_in": "r²SCAN", "before_relaxation": {"source": "a calculated one from the Alexandria database", "space_group": "Ibam", "cell": {"a": 5.567, "b": 9.661, "c": 4.835}, "sites": [["Na", "8j", 0.1266, 0.3423, 0], ["Mn", "4a", 0, 0, 0.25], ["N", "8j", 0.1856, 0.0956, 0]]}}, "values": {"formation_energy_eV_per_atom": -0.383, "energy_above_hull_meV_per_atom": 0, "cohesive_energy_eV_per_atom": 3.37, "band_gap_eV": 0.64, "gap_is_direct": false, "least_direct_gap_eV": 1.3, "density_g_per_cm3": 3.3, "volume_Å3_per_atom": 12.98, "magnetic_order": "antiferromagnetic", "kind_of_order_is_decided_in_this_method": true, "net_moment_μB_per_formula_unit": 0.0, "dimensions_of_bonding": 3, "is_polar": false, "nearest_neighbours_Å": {"Mn–N": 1.84, "Na–N": 2.38}, "neighbours": {"Na": "5 N at 2.38 to 2.77 Å [distorted NaN₅ square pyramid; 1 more N at 3.13 Å]", "Mn": "4 N at 1.84 Å and 2 Mn at 2.49 Å [MnN₄ tetrahedron, angles 95 to 120°]", "N": "2 Mn at 1.84 Å (85° apart) and 5 Na at 2.38 to 2.77 Å"}, "shortest_distances_of_other_pairs_Å": {"Na–Na": 2.81, "Na–Mn": 2.85}, "lowest_mixture_of_other_formulas": [{"formula": "Na4MnN3", "space_group": "C2/c", "share_of_atoms": 0.8, "formation_energy_eV_per_atom": -0.295, "structure_is_by_analogy": true}, {"formula": "MnN", "space_group": "Fm-3m", "share_of_atoms": 0.2, "formation_energy_eV_per_atom": -0.587, "structure_is_from": "the Materials Project"}], "energy_above_that_mixture_meV_per_atom": -29}, "notes_on_the_results": {"notes": ["Through its 5 N, Na shares edges with 7 Na and 2 Mn, and corners with 6 Na (Na–N–Na 85 to 164°) and 6 Mn. Through its 4 N, Mn shares edges with 4 Na and 2 Mn, and corners with 12 Na.", "Another structure of this formula, one from the Materials Project in space group Pnma, lies 94 meV per atom above the crystal.", "The relaxed crystal is itself among the listed phases, one from Alexandria.", "Without a U, the gap in r²SCAN of a compound with moments on an open d shell can be several times too narrow."]}, "run_times": {"relaxation_and_ground_state": ["The learned potential PET-OMat, first guess at the structure, which DFT may not use (10 atoms): 9 s on 4 vCPUs (Intel Xeon).", "r²SCAN single point, 10 runs (10 atoms): from 8 s (75 k-points, spin-polarised) to 30 s (320 k-points, spin-polarised, light settings) on 4 vCPUs (AMD EPYC), summing to 2.3 min.", "r²SCAN single point, 20 runs (spin-polarised): from 4 s (10 atoms, 384 k-points, light settings) to 21 s (10 atoms, 784 k-points) on 16 vCPUs (AMD EPYC), summing to 3.6 min.", "r²SCAN relaxation, 10 runs (spin-polarised): from 8 s (10 atoms, 300 k-points, 5 steps) to 28 s (20 atoms, 63 k-points, 12 steps) on 16 vCPUs, summing to 2.3 min.", "r²SCAN single point (10 atoms, 72 k-points, spin-polarised): 14 s on 4 vCPUs (AMD EPYC).", "r²SCAN single point with band energies, 2 runs (20 atoms, 192 k-points, spin-polarised): 14 s (bands at 21 k-points) and 32 s (bands at 154 k-points) on 16 vCPUs.", "Together these used 2.0 vCPU-hours."]}}